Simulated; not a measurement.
{"formula": "Mn5Pd6Au", "space_group": "Immm", "property": "altermagnetism and spin splitting", "method": {"name": "r²SCAN", "program": "dft", "known_error": "Its classing of a given order agreed with a second analysis for all 137 antiferromagnets in our tests, so it is as sure as the calculated order and structure."}, "notes": ["The values leave out spin–orbit coupling.", "The remaining notes are on the crystal's structure and ground state.", "r²SCAN can give a metal moments that are too large, or that the real one lacks, and can choose the wrong order.", "r²SCAN's large moments on Mn made several metals' volumes over 5% too large in our tests."], "structure": {"cell": {"a": 4.036, "b": 7.369, "c": 12.102}, "sites": [["Mn", "2a", 0, 0, 0], ["Mn", "4i", 0, 0, 0.3375], ["Mn", "4j", 0.5, 0, 0.1697], ["Pd", "4h", 0, 0.2653, 0.5], ["Pd", "8l", 0, 0.2416, 0.1692], ["Au", "2d", 0.5, 0, 0.5]], "relaxed_in": "r²SCAN", "starting_structure": "a calculated one from the Alexandria database"}, "values": {"is_altermagnet": false, "largest_spin_moment_within_a_sphere_μB": 4.18}, "ground_state": {"method": "r²SCAN", "program": "dft", "energy_above_hull_meV_per_atom": 0, "magnetic_order": "antiferromagnetic"}, "notes_on_the_results": {"notes": ["In the calculated order, spins are opposed in all of the Mn2–Mn3 pairs at 2.86 Å and in all of the Mn1–Mn3 pairs at 2.88 Å. An element's sites are numbered as they come in the structure. The real crystal's pattern can be another.", "It isn't an altermagnet, since a translation takes one spin's atoms to the other's, which makes the two spins' bands the same at every k-point. None of the orders that were searched is one."]}}